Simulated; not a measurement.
{"formula": "AgCu2TaSe4", "space_group": "P-42m", "property": "point defect", "of": {"defect": "Mg on Cu's site"}, "method": {"name": "r²SCAN+rVV10 supercell at one k-point, searched from several starting structures in PBEsol, corrected for its size, and set against HSE06's band edges", "program": "VASP 6.6.1, with our DFT code for the band edges and the permittivity, our DFT code for the search for higher spins, and pydefect 0.10.1 for the correction"}, "notes": ["Charges from +1 to −1 were calculated, in a supercell of 48 atoms whose images lie 10.0 Å apart. There, at one mean-value k-point, away from Γ, VASP relaxed ten defect structures with PBEsol, and then, with r²SCAN+rVV10, the best at each charge that the defect held. A relaxation stops, often at its first step in the second functional, once it is predicted to gain under 4 meV more in the first or 8 meV in the second, and that gain is counted. One that runs out of steps may have up to 50 meV left. The size correction (after Kumagai and Oba) uses a static permittivity of 6.1 to 6.7 by axis.", "The remaining notes are on the crystal's structure and ground state.", "r²SCAN+rVV10 puts Cu's and Ag's filled d levels too high, so such a compound's gap is typically 0.6 to 1.1 eV too narrow, and can close."], "caution": "Some of these results are doubtful; see the notes after them.", "values": {"host_band_gap_eV": 2.31, "stable_charges": null, "transition_levels": [{"charges": "+1/0", "above_valence_band_eV": null, "below_conduction_band_eV": null}, {"charges": "0/-1", "above_valence_band_eV": null, "below_conduction_band_eV": null}], "formation_energy_with_fermi_level_at_valence_band_top_eV": {"+1": 0.56, "0": null, "-1": 4.41}, "formation_energy_with_fermi_level_in_mid_gap_eV": null, "growth_for_these_energies": {"favours_the_defect": "most", "chemical_potentials_from_elements_at_0_K_eV": {"Mg": -2.57, "Cu": -0.31}, "in_equilibrium_with": ["elemental Ag", "solid Ag₂Se from the Materials Project", "solid CuTaSe₃ (structure by analogy)", "solid Cu₃TaSe₄ from the Materials Project", "solid MgSe from the Materials Project"]}, "unpaired_electrons": {"+1": 0, "0": 1, "-1": 2}}, "structure": {"cell": {"a": 5.651, "c": 6.056}, "sites": [["Ag", "1a", 0, 0, 0], ["Cu", "2f", 0.5, 0, 0.5], ["Ta", "1c", 0, 0, 0.5], ["Se", "4n", 0.2555, 0.2555, 0.2748]], "relaxed_in": "r²SCAN+rVV10", "starting_structure": "a calculated one, made by putting other elements into a structure from the Materials Project or the Crystallography Open Database and relaxing it with the learned potential PET-OMat"}, "ground_state": {"method": "r²SCAN+rVV10", "program": "our DFT code", "energy_above_hull_meV_per_atom": 0, "magnetic_order": "none"}, "notes_on_the_results": {"notes": ["Aligned by the mean electrostatic potential, HSE06's valence-band top lies 0.43 eV below r²SCAN+rVV10's, and its conduction-band bottom 0.21 eV above r²SCAN+rVV10's, whose gap is 1.68 eV with the supercell's settings. These values leave out spin–orbit coupling, which narrows the ground state's gap by 0.03 eV. Unless it is said below, a deep level stays put while those edges move, so its depth changes by that edge's shift.", "The charges' crossing (+1/−1) lies 1.92 eV above the valence-band top.", "At a charge of +1, it has 4 Se at 2.54 Å and 2 Ta at 3.02 Å, where Cu had 4 Se at 2.42 Å and 2 Ta at 2.83 Å. At a charge of −1, with two unpaired electrons and 71% of the atoms' spin on two Ta, it has 4 Se at 2.54 Å and 2 Ta at 2.98 Å, where Cu had 4 Se at 2.42 Å and 2 Ta at 2.83 Å. At a charge of 0 the defect has the localised electron. 52% of its orbital is on one Ta, with 6% on one Se nearby. The Ta's 4 bonds to Se, of 2.45 to 2.48 Å, lengthen by between 0.02 and 0.06 Å.", "Where a closed shell's last filled and first empty orbitals lay close in energy and were at least partly localised, our DFT code relaxed it in r²SCAN+rVV10 both without spin and as a triplet. For the charge of −1, where they lay 0.10 eV apart, the triplet was then relaxed in VASP too, and there it lies 0.53 eV lower than the closed shell once the spread carriers have moved with the band edges (0.12 eV lower before), and so takes its place. No state with opposed spins and no net moment was sought.", "The following capture's numbers are only for information, and aren't settled, since the energy of one of its two charges isn't. At a charge of 0 the defect can capture a hole from the valence-band top, which frees 1.61 eV. The atoms then move, by 1.5 amu^½ Å in mass-weighted distance, and give 0.11 eV to phonons, so the emission peaks at 1.50 eV. Of that relaxation, 0.03 eV is the correction for the cell's size, mostly for the ions' polarisation beyond it. The motion and its forces are only those within the cell. By the forces that set off that motion, the phonons' mean energy is 30 meV, and so the Huang–Rhys factor is 3.6. That makes the band 0.13 eV wide at half its height in the cold, and 0.19 eV at 300 K. The two states' parabolas cross 5.2 eV up, which is the classical barrier to capture without light. Any error in HSE06's gap passes into these energies.", "At a charge of −1 the extra electrons spread widely from each of the search's usual starting structures that settled in PBEsol, whose conduction band lies too low. So four distorted starting structures were relaxed again at a k-point where that band lies 0.21 eV higher. None gave a settled structure with those electrons localised in the gap. The triplet at that charge comes from a separate test. A DX centre isn't ruled out.", "At a charge of 0 the electron is loosely trapped. In our tests such ones came out up to 1.1 eV deeper than in HSE06, so that charge's energy and levels aren't settled. That charge may be the lowest in mid-gap, so the energy there isn't settled.", "These numbers aren't settled, and are only for information. The charges that came out stable are +1, 0 and −1. With the Fermi level at the valence-band top, the formation energy came out at 2.17 eV at a charge of 0. A localised carrier's energy is from an orbital of the distorted cell without it, and moves with its band edge from r²SCAN to HSE06. Counted from the valence-band top, the runs put the level (+1/0) at 1.61 eV and the level (0/−1) at 2.24 eV. In mid-gap the formation energy came out at 1.72 eV.", "Each charge's spin was chosen at a k-point that splits degenerate levels, and in PBEsol unless another came close there or a triplet was run as above, so a higher one may be the true one. Only the nearest neighbours are listed, so longer bonds may be left out."], "on_the_method": {"known_error": "Twenty donors' levels were 0.15 eV from measured ones on average, but the seven deeper than 0.1 eV were 0.4 off and the worst 1.4; formation energies were 0.5 eV off for Schottky and Frenkel pairs, nearly all in halides, and a like calculation of neutral oxygen vacancies was 0.8 eV off."}}, "run_times": {"this_property": ["Our DFT code, r²SCAN single point, 2 runs (8 atoms): 6 s (48 k-points) and 15 s (192 k-points) on 4 vCPUs (AMD EPYC).", "Our DFT code, r²SCAN single point with band energies, 2 runs (8 atoms, 48 k-points): 6 s (bands at 13 k-points) and 16 s (bands at 41 k-points) on 4 vCPUs (AMD EPYC).", "Our DFT code, HSE06 single point with band energies (8 atoms, 54 k-points, bands at 8 k-points): 92 s on 16 vCPUs (Intel Xeon).", "Our DFT code, r²SCAN single point with band energies (8 atoms, 5×5×5 k-mesh, bands at 4 k-points): 7 s on 4 vCPUs (AMD EPYC).", "Our DFT code, r²SCAN DFPT Γ-point phonons, permittivity and Born charges with their ground state (8 atoms, 5×5×5 k-mesh, further k-points of its own for the field's response): 52 s on 16 vCPUs (Intel Xeon).", "pydefect, finite-size charge corrections, 18 runs: 2 to 3 s each on 4 vCPUs (AMD EPYC), summing to 43 s.", "Our DFT code, r²SCAN+rVV10 relaxation of a supercell's atoms, to compare its spins, 2 runs (48 atoms, 1 k-point): 2.3 min (2 steps) and 5.5 min (spin-polarised, 3 steps) on 4 vCPUs (Intel Xeon).", "Its runs, timed or not, include those on the perfect crystal, and any on an element, but not those behind its hull of competing phases."]}}